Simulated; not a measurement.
{"material": "amorphous Ti₃₉Al₃₇Hf₂₄ oxide", "family": "amorphous high-κ oxides", "design": {"base": "Hf", "second": "Al", "second_percent": 37, "third": "Ti", "third_percent": 39, "fourth": null, "fourth_percent": 0, "nitrogen": 0}, "nominal_atomic_percent": {"Al": 13.14, "Hf": 8.53, "O": 64.48, "Ti": 13.85}, "method": "One cell of this glass, which learned potentials quenched from the melt and DFT then relaxed. One cell's values scatter about the glass's. Springs kept the hot anions from pairing. So fast a quench leaves more disorder than a real glass has, and the composition may really crystallise or unmix. VASP then calculated the cells in r²SCAN+rVV10 at one k-point, without spin. A cell counts as relaxed if no force is over 0.15 eV/Å. A learned potential proposes how the ions follow a strain or a field, and directions in which it slides are pinned. That can leave one cell's modulus a fifth too high. The moduli are Voigt's averages, an upper bound. Neighbours are counted within 1.32 times the cation's usual distance to its three nearest anions, and their means are over the cations. The mean bond length averages each kind of bond's median. The formation energy is from the elements' crystals and molecules, whose runs had their own cutoff and k-meshes, with no correction. The electrons' responses are plain r²SCAN's. The spectrum is of independent electrons on a finer mesh, with the empty bands raised by HSE06's shift. Tauc's line is fitted where α is 30,000 to 200,000 per cm, and no gap is given where it ends well below the cells' lowest transitions. The index is at 633 nm, from ε∞ in a finite field, with that spectrum's dispersion.", "check_against_measurements": {"summary": "Against measurements on dense films and bulk glasses of oxides and oxynitrides, this method's mean error, and its root-mean-square error in a change, were: density 1% low and 5% (45 cases); Young's modulus 18% low and 21% (29 cases); index 1% high and 3% (34 cases); dielectric constant κ 3% low and 37% (76 cases); Tauc gap 13% low and 23% (31 cases, and 1 with no value). Over amorphous materials of all sorts, they were 1% high and 2% for 50 bond lengths, and 1% high and 13% for 53 coordination numbers. No formation energy or thermal conductivity was compared.", "properties": {"density": {"bar": "met", "least_change_taken_as_resolved": "12%"}, "Young's modulus": {"bar": "missed, with an error in a change of 21% (23% among films), against a bar of 11% and 64% for predicting no change", "least_change_taken_as_resolved": "26%"}, "refractive index": {"bar": "missed, with an error in a change of 4.1% among films, against a bar of 3.5% and 19% for predicting no change", "least_change_taken_as_resolved": "7%"}, "dielectric constant κ": {"bar": "missed, with an error in a change of 37% (45% among films), against a bar of 15% and 90% for predicting no change", "least_change_taken_as_resolved": "57%"}, "Tauc gap": {"bar": "missed, with an error in a change of 23%, against a bar of 9% and 39% for predicting no change", "least_change_taken_as_resolved": "26%"}, "mean bond length": {"bar": "missed, with an error in a change of 2.7% among films, against a bar of 2% and 22% for predicting no change", "least_change_taken_as_resolved": "4%"}, "mean coordination number": {"bar": "missed, with an error in a change of 13% (15% among films), against a bar of 10% and 69% for predicting no change", "least_change_taken_as_resolved": "17%"}}}, "atoms_in_the_cell": {"Al": 12, "Hf": 8, "O": 62, "Ti": 14}, "density_g_per_cm3": 4.981, "youngs_modulus_gpa": 137.588, "mean_coordination": 5.441, "mean_bond_length_angstrom": 1.943, "formation_energy_ev_per_atom": -3.345, "bulk_modulus_gpa": 126.689, "shear_modulus_gpa": 52.156, "failures": [], "structure_from_the_learned_potential": {"cubic_cell_side_angstrom": 10.469, "positions_angstrom": {"Al": [[10.027, 7.92, 5.862], [2.449, 4.713, 4.985], [10.246, 5.398, 3.816], [8.544, 8.765, 8.1], [10.291, 9.584, 3.594], [0.581, 9.412, 9.125], [1.287, 3.96, 0.115], [10.251, 0.304, 1.3], [9.405, 5.817, 9.76], [9.632, 7.677, 1.717], [7.778, 3.65, 8.196], [8.976, 5.605, 6.905]], "Hf": [[8.577, 3.411, 1.335], [4.725, 0.325, 0.737], [1.559, 10.342, 6.261], [4.593, 9.864, 4.581], [8.099, 0.967, 9.449], [2.405, 1.751, 2.765], [7.346, 10.327, 2.584], [3.358, 7.08, 9.784]], "O": [[1.586, 5.563, 3.677], [2.059, 10.123, 8.275], [2.888, 3.121, 4.331], [9.344, 7.266, 0.109], [5.191, 6.272, 10.066], [0.802, 9.012, 4.983], [7.006, 8.008, 2.952], [0.132, 1.502, 5.752], [7.262, 2.037, 2.539], [2.749, 6.557, 7.762], [9.904, 1.481, 8.441], [7.183, 8.162, 9.084], [1.577, 4.37, 6.468], [9.111, 9.444, 1.898], [3.217, 9.078, 6.32], [5.816, 4.275, 3.913], [3.715, 5.964, 5.154], [0.725, 8.43, 2.334], [9.028, 8.534, 4.509], [9.271, 9.724, 9.457], [4.693, 3.543, 6.388], [8.422, 7.436, 6.805], [10.041, 4.504, 0.342], [9.278, 6.314, 2.726], [5.431, 8.196, 5.511], [5.463, 6.17, 7.125], [5.161, 1.596, 4.476], [10.039, 6.086, 5.485], [10.347, 5.989, 8.234], [0.993, 10.302, 0.197], [4.865, 6.243, 2.606], [1.275, 3.42, 8.889], [4.595, 8.179, 8.253], [9.436, 3.797, 7.345], [5.352, 10.1, 2.617], [7.365, 4.567, 6.606], [2.229, 5.334, 9.965], [6.976, 6.228, 4.711], [4.38, 2.181, 1.841], [7.891, 5.442, 8.815], [8.972, 0.497, 3.786], [7.761, 2.132, 5.453], [2.32, 1.787, 6.931], [7.016, 2.048, 7.917], [2.84, 7.187, 1.353], [3.408, 8.413, 3.701], [7.868, 3.056, 9.922], [7.168, 4.75, 1.665], [2.823, 0.58, 4.687], [1.506, 8.079, 9.894], [4.584, 0.837, 9.258], [1.641, 2.946, 1.443], [4.867, 0.488, 6.635], [9.635, 3.655, 3.508], [6.8, 0.234, 0.523], [9.196, 1.519, 0.775], [6.767, 10.056, 4.732], [7.693, 10.2, 7.433], [0.67, 0.632, 2.82], [2.967, 0.044, 1.815], [10.415, 8.918, 7.378], [3.813, 9.139, 10.365]], "Ti": [[6.6, 6.005, 2.865], [1.553, 5.215, 8.096], [3.715, 2.109, 5.837], [0.365, 2.566, 7.479], [7.252, 8.085, 4.778], [6.311, 6.716, 8.773], [5.81, 4.899, 5.776], [5.643, 2.666, 3.117], [4.059, 7.387, 6.501], [6.769, 0.901, 6.428], [9.289, 2.07, 4.572], [2.074, 8.977, 1.103], [3.917, 9.972, 8.288], [3.208, 6.797, 3.121]]}}, "structure_relaxed_by_dft": {"cubic_cell_side_angstrom": 10.441, "positions_angstrom": {"Al": [[10.001, 7.893, 5.842], [2.446, 4.697, 4.973], [10.206, 5.377, 3.795], [8.523, 8.743, 8.089], [10.262, 9.553, 3.58], [0.583, 9.385, 9.106], [1.279, 3.944, 0.122], [10.228, 0.313, 1.29], [9.383, 5.801, 9.729], [9.603, 7.653, 1.702], [7.747, 3.638, 8.166], [8.948, 5.586, 6.89]], "Hf": [[8.551, 3.398, 1.338], [4.702, 0.325, 0.753], [1.546, 10.297, 6.25], [4.573, 9.833, 4.559], [8.06, 0.966, 9.42], [2.396, 1.744, 2.777], [7.33, 10.285, 2.567], [3.353, 7.059, 9.75]], "O": [[1.575, 5.544, 3.667], [2.052, 10.104, 8.263], [2.899, 3.115, 4.321], [9.312, 7.257, 0.092], [5.178, 6.25, 10.044], [0.801, 8.976, 4.964], [6.993, 8.008, 2.943], [0.131, 1.484, 5.721], [7.242, 2.044, 2.536], [2.755, 6.524, 7.736], [9.873, 1.47, 8.408], [7.152, 8.162, 9.074], [1.568, 4.344, 6.444], [9.099, 9.416, 1.885], [3.194, 9.04, 6.3], [5.819, 4.272, 3.894], [3.716, 5.942, 5.141], [0.728, 8.382, 2.333], [9.002, 8.514, 4.492], [9.252, 9.707, 9.436], [4.68, 3.542, 6.366], [8.397, 7.422, 6.79], [10.014, 4.497, 0.34], [9.23, 6.298, 2.715], [5.41, 8.176, 5.494], [5.455, 6.157, 7.111], [5.165, 1.582, 4.476], [9.998, 6.062, 5.461], [10.326, 5.98, 8.203], [1.004, 10.272, 0.2], [4.857, 6.244, 2.61], [1.268, 3.403, 8.868], [4.584, 8.164, 8.233], [9.409, 3.782, 7.327], [5.33, 10.063, 2.613], [7.346, 4.554, 6.572], [2.223, 5.316, 9.939], [6.951, 6.223, 4.694], [4.354, 2.16, 1.85], [7.878, 5.432, 8.782], [8.936, 0.483, 3.777], [7.748, 2.132, 5.427], [2.31, 1.774, 6.912], [6.975, 2.044, 7.886], [2.85, 7.166, 1.341], [3.38, 8.384, 3.693], [7.847, 3.048, 9.884], [7.15, 4.751, 1.641], [2.823, 0.579, 4.679], [1.505, 8.048, 9.868], [4.578, 0.857, 9.243], [1.618, 2.924, 1.448], [4.845, 0.484, 6.622], [9.607, 3.648, 3.47], [6.775, 0.239, 0.529], [9.159, 1.513, 0.775], [6.75, 10.03, 4.722], [7.673, 10.173, 7.411], [0.661, 0.63, 2.824], [2.951, 0.03, 1.828], [10.391, 8.895, 7.357], [3.803, 9.12, 10.334]], "Ti": [[6.595, 6.005, 2.84], [1.551, 5.189, 8.074], [3.72, 2.091, 5.842], [0.37, 2.552, 7.447], [7.233, 8.069, 4.778], [6.3, 6.7, 8.758], [5.791, 4.896, 5.746], [5.625, 2.662, 3.114], [4.048, 7.365, 6.49], [6.751, 0.9, 6.398], [9.27, 2.058, 4.542], [2.073, 8.947, 1.109], [3.907, 9.957, 8.29], [3.188, 6.772, 3.107]]}}, "run_times": ["melt and quench on the learned potential PET-MAD-S 1.6 (with VASP's single points, to correct its pressure), 6 runs (96 to 104 atoms): 5,062 to 10,823 s each on 4 vCPUs (AMD EPYC).", "r²SCAN+rVV10 relaxation in VASP, 6 runs (96 to 104 atoms): 272 to 1,405 s each on 16 vCPUs (AMD EPYC, Intel Xeon).", "r²SCAN response to a field in VASP, 4 runs (96 to 104 atoms): 709 to 2,254 s each on 16 vCPUs (AMD EPYC, Intel Xeon).", "r²SCAN+rVV10 force constants in VASP, 4 runs (96 to 104 atoms): 681 to 1,100 s each on 16 vCPUs (AMD EPYC, Intel Xeon).", "r²SCAN+rVV10 elastic constants in VASP, 5 runs (96 to 104 atoms): 981 to 4,061 s each on 16 vCPUs (AMD EPYC, Intel Xeon).", "HSE06 levels in VASP, 4 runs (96 to 104 atoms): 156 to 373 s each on 16 vCPUs (AMD EPYC, Intel Xeon).", "r²SCAN optical spectrum in VASP, 4 runs (96 to 104 atoms): 598 to 1,093 s each on 16 vCPUs (AMD EPYC).", "r²SCAN+rVV10 elastic constants in VASP, with no result: 1,167 s on 16 vCPUs (AMD EPYC)."]}